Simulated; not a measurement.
{"formula": "TmCd2SbO6", "space_group": "R3", "property": "refractive index and optical absorption", "method": {"name": "r²SCAN by independent particles, moved to HSE06's gap, without excitons, local fields, phonons or spin–orbit coupling", "program": "our DFT code", "known_error": "We have no test with 4f electrons held in the core, and in our tests on 54 other crystals with direct gaps over 1.2 eV, it missed the refractive index measured below the gap by 3% on average."}, "notes": ["If p, d or f levels of Sb form a band edge, spin–orbit coupling mixes them, which can brighten a weak or forbidden transition, though not one that parity forbids. The 4f electrons of Tm are held in the core, so every transition from or to them is missing, and the real crystal can absorb light below these onsets.", "The onsets share the error of HSE06's gap. In our tests on six semiconductors with 4f electrons in the core, HSE06's gap was narrower than the measured one, mostly an edge of absorption, by 0.35 eV on average and by up to 0.6.", "The remaining notes are on the crystal's structure and ground state.", "Tm is calculated as trivalent, with its 4f electrons held in the core, so their moment and levels are left out. Its PAW file is pslibrary's, regenerated with an added f projector that was set by agreement with VASP.", "Tm's empty 4f level may really lie below the conduction band, and narrow the gap.", "The gap in r²SCAN is usually too narrow, unless a real 4f level lies inside it.", "The ground state's values with spin–orbit coupling are our DFT code's without it, plus the changes that VASP finds in r²SCAN, since our DFT code can't add it with our PAW files that hold 4f electrons in the core."], "values": {"refractive_index_at_long_wavelengths": 1.97, "electronic_permittivity": 3.87, "refractive_index_at_589_nm": 2.01, "refractive_index_at_589_nm_by_polarisation": {"across c": 2.02, "along c": 1.98}, "birefringence_at_long_wavelengths": 0.04, "birefringence_at_589_nm": 0.043, "abbe_number": 33, "onset_of_direct_absorption_at_1_per_μm_eV": 4.11, "onset_above_band_gap_eV": 0.64, "onset_of_direct_absorption_at_10_per_μm_eV": 4.68, "direct_absorption_at_589_nm_per_μm": 0, "efficiency_of_an_ideal_solar_cell_0.5_μm_thick_by_direct_absorption_percent": 0.1}, "structure": {"cell": {"a": 5.568, "c": 14.394}, "sites": [["Tm", "3a", 0, 0, 0], ["Cd", "3a", 0, 0, 0.2247], ["Cd", "3a", 0, 0, 0.7285], ["Sb", "3a", 0, 0, 0.5043], ["O", "9b", 0.0335, 0.6301, 0.2571], ["O", "9b", 0.0608, 0.3418, 0.0979]], "relaxed_in": "r²SCAN", "starting_structure": "a calculated one from the Alexandria database"}, "ground_state": {"method": "r²SCAN", "program": "our DFT code", "energy_above_hull_meV_per_atom": 0, "magnetic_order_without_4f_moments": "none"}, "notes_on_the_results": {"notes": ["Every transition is moved up by 1.01 eV, which makes the least direct gap 3.47 eV, as in HSE06. That is also its band gap.", "The transition across r²SCAN's least direct gap, at Γ, is weak: its Kane energy 2|p|²/m is 0.07 eV, as a mean over polarisations (0.10 across c and 0.00 along c). That is summed over the 2 transitions within about 0.03 eV of the lowest. The first transition at that point whose mean Kane energy is 1 eV or more lies 0.64 eV higher.", "Direct absorption that is under 1 per μm, but can still matter in a thick piece, begins at the least direct gap of 3.47 eV.", "The polarisations' onsets lie close together: their spread, from where one reaches 1 per μm to where all do, is 0.04 eV.", "Up to 10 eV, the mean ε₂, smoothed by 0.1 eV, has peaks of 2.7 at 7.1 eV and 4.3 at 8.6 eV."]}, "run_times": {"this_property": ["Our DFT code, HSE06 single point (10 atoms, 4×4×4 k-mesh): 16 s on 16 vCPUs (Intel Xeon).", "Our DFT code, r²SCAN single point with independent-particle optics (10 atoms, 5×5×5 k-mesh, 85 bands, k·p interpolation between the k-points): 69 s on 4 vCPUs (Intel Xeon).", "Our DFT code, r²SCAN single point with independent-particle optics (10 atoms, 5×5×5 k-mesh, 1 k-point for the optics, 20 empty bands): 28 s on 4 vCPUs (Intel Xeon).", "Together these used 11 vCPU-minutes."]}}